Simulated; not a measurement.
{"formula": "La3Mg3Pd2Pt", "space_group": "P-62m", "property": "electric field gradients and quadrupole couplings", "method": {"name": "r²SCAN", "program": "our DFT code", "known_error": "These runs use's own PAW data, which differ from the ground state's."}, "notes": ["The gradients are for atoms at rest. Vzz is the tensor's principal value of largest size. A coupling is the size of eQVzz/h, for the isotope's tabulated quadrupole moment Q (Stone, IAEA, INDC(NDS)-0833, 2021).", "Spin–orbit coupling is left out, which can move the gradients at and beside Pt. In our tests it moved some heavy elements' by next to nothing, and Bi's in Bi₂Se₃ by over half.", "We haven't compared a gradient at Pt with measurement, so the known error doesn't cover it."], "caution": "Some of these results are doubtful; see the notes after them.", "structure": {"cell": {"a": 7.699, "c": 4.187}, "sites": [["La", "3f", 0.4139, 0, 0], ["Mg", "3g", 0.7683, 0, 0.5], ["Pd", "2d", "1/3", "2/3", 0.5], ["Pt", "1a", 0, 0, 0]], "relaxed_in": "r²SCAN", "starting_structure": "a calculated one from the Open Quantum Materials Database"}, "values": {"sites": {"La": {"Vzz_1e21_V_per_m2": 3.38, "asymmetry": 0.09, "isotope": "139La", "quadrupole_coupling_size_MHz": 16.8, "highest_NQR_line_MHz": 3.6}, "Mg": {"Vzz_1e21_V_per_m2": 0.92, "asymmetry": 0.16, "isotope": "25Mg", "quadrupole_coupling_size_MHz": 4.43, "highest_NQR_line_MHz": 1.32}, "Pd": {"Vzz_1e21_V_per_m2": 9.81, "asymmetry": 0.0, "isotope": "105Pd", "quadrupole_coupling_size_MHz": 157, "highest_NQR_line_MHz": 47.0}, "Pt": {"Vzz_1e21_V_per_m2": 4.85, "asymmetry": 0.0, "Vzz_axis": "along c"}}}, "ground_state": {"method": "r²SCAN", "program": "our DFT code", "energy_above_hull_meV_per_atom": 9, "magnetic_order": "none"}, "notes_on_the_results": {"notes": ["At Pt, a coarser mesh of k-points changes the gradient by 5%.", "By Löwdin's projections in our DFT code, Pt's d orbitals hold 9.30 electrons, and dxy + dx²−y² − (dxz + dyz)/2 − dz² is −0.07, with z along the axis of Vzz. These counts move charge from anions to cations, so they compare only between sites with like neighbours, and to about 0.03 electron. A positive imbalance makes Vzz more positive, but uneven p orbitals, which aren't counted, often outweigh it.", "The gradient at Pd and Pt is what is left of large parts that cancel. In our repeats of gradients over 0.3 × 10²¹ V/m² that passed our other checks, our DFT code's and VASP's sizes differed by over a quarter at 3 of 36 sites of Pd.", "At La, Mg and Pd, a coarser mesh of k-points may change the gradient by up to a quarter, or by 0.04 × 10²¹ V/m² where it is small."]}, "run_times": {"this_property": ["Our DFT code, r²SCAN single point with electric field gradients (9 atoms, 2,420 k-points): 1.8 min on 4 vCPUs (Intel Xeon).", "Our DFT code, r²SCAN single point with electric field gradients on a coarser k-mesh as a check (9 atoms, 1,215 k-points): 64 s on 4 vCPUs (Intel Xeon).", "Our DFT code, r²SCAN single point (9 atoms, 588 k-points): 44 s on 4 vCPUs (AMD EPYC).", "Together these used 15 vCPU-minutes."]}}